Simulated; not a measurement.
{"formula": "Mg2ZnSe2S", "space_group": "Cmc2_1", "property": "lattice thermal conductivity", "of": {"temperature_K": 600}, "method": {"name": "the phonons' Boltzmann equation with three-phonon, four-phonon and isotope scattering, and wave-like tunnelling between branches, on forces from r²SCAN", "program": "The DFT code, phono3py 4.13 and FourPhonon 1.3, with our own scripts for the force constants", "known_error": "In our test of r²SCAN near 300 K on 44 crystals that are bonded in three dimensions, it lay typically 13% above single crystals' measured values and 50% above polycrystals', and one in ten was off by a factor of 2."}, "notes": ["Mg and Zn are ordered here on sites with like surroundings, over which a real sample may mix them at random. The conductivity is the ordered model's. Scattering by disorder is left out, so the disordered alloy's may be several times lower, above all where it mixes unlike masses.", "The conductivity is a mean over directions, for the perfect lattice as it is at 0 K, whether or not that survives to this temperature.", "The force constants were fitted to the forces in 118 randomly displaced supercells, with Born charges found by perturbation theory with r²SCAN.", "The strongest bonds set the cubic forces' share, which says little of a loosely held atom.", "The carriers' medians are weighted by the heat that each mode carries, and that of the free path needn't be the product of the other two. These medians follow whichever modes still carry the heat, so more scattering can raise them.", "Branches are counted from the lowest at each wavevector.", "The phonons' mesh has 810 wavevectors, and a listed mode's share of the heat is that of all its equivalent wavevectors together. The modes nearest Γ also stand for the longer waves that the mesh misses, so their shares, and those of the lowest frequencies, depend on the mesh. The four-phonon rates are sampled at random, so the lifetime and share of a mode that is scattered mostly that way can be far off.", "Tunnelling between branches is in the conductivity, and is left out of the shares of the heat and of the medians.", "The grains' walls are taken to scatter every phonon. The values by axis within one grain have the bulk crystal's tunnelling.", "Wavevectors q are in the reciprocal axes of the conventional cell.", "The remaining notes are on the crystal's structure and ground state.", "The gap in r²SCAN is typically 20 to 30% too narrow, by our tests."], "values": {"conductivity_W_per_m_K": 4.7, "conductivity_by_axis_W_per_m_K": {"a": 4.4, "b": 4.8, "c": 5.0}, "isotopically_pure_conductivity_W_per_m_K": 4.8, "conductivity_in_100_nm_grains_W_per_m_K": 2.9, "conductivity_by_axis_within_one_100_nm_grain_W_per_m_K": {"a": 2.7, "b": 2.9, "c": 3.1}, "frequency_below_which_heat_is_carried_in_100_nm_grains_cm-1": {"50%": 55, "90%": 114}, "percent_of_heat_by_the_lowest_three_branches_in_100_nm_grains": 65, "lattice_thermal_diffusivity_mm2_per_s": 2.8, "isochoric_heat_capacity_MJ_per_m3_K": 1.7, "heat_carriers": {"median_free_path_nm": 63, "median_speed_km_per_s": 2.2, "median_lifetime_ps": 26, "percent_of_heat_capacity_that_carries_half_the_heat": 0.92}, "frequency_below_which_heat_is_carried_cm-1": {"50%": 42, "90%": 96}, "percent_of_heat_by_frequency_cm-1": {"0 to 20": 11, "20 to 40": 36, "40 to 60": 26, "60 to 80": 13, "80 to 100": 6, "100 to 120": 3, "120 to 140": 3, "over 140": 3}, "percent_of_heat_by_branch": {"1": 26, "2": 27, "3": 24, "4": 3, "5": 2, "6": 3, "7 to 36": 14}, "modes_that_carry_the_most_heat": [{"branch": 3, "at": "q = (1/5, 1/9, 1/9)", "equivalent_wavevectors": 8, "frequency_cm-1": 45, "speed_km_per_s": 4.6, "lifetime_ps": 27, "percent_of_heat": 2.6}, {"branch": 3, "at": "q = (1/5, 1/9, 0)", "equivalent_wavevectors": 4, "frequency_cm-1": 37, "speed_km_per_s": 4.7, "lifetime_ps": 45, "percent_of_heat": 2.5}, {"branch": 3, "at": "q = (0, 1/9, 1/9)", "equivalent_wavevectors": 4, "frequency_cm-1": 37, "speed_km_per_s": 4.7, "lifetime_ps": 42, "percent_of_heat": 2.4}, {"branch": 3, "at": "q = (0, 1/9, 0)", "equivalent_wavevectors": 2, "frequency_cm-1": 26, "speed_km_per_s": 4.8, "lifetime_ps": 70, "percent_of_heat": 2.3}, {"branch": 3, "at": "q = (1/5, 0, 1/9)", "equivalent_wavevectors": 4, "frequency_cm-1": 38, "speed_km_per_s": 4.7, "lifetime_ps": 40, "percent_of_heat": 2.2}, {"branch": 3, "at": "q = (1/5, 0, 0)", "equivalent_wavevectors": 2, "frequency_cm-1": 27, "speed_km_per_s": 4.8, "lifetime_ps": 57, "percent_of_heat": 1.9}, {"branch": 3, "at": "q = (0, 0, 1/9)", "equivalent_wavevectors": 2, "frequency_cm-1": 30, "speed_km_per_s": 5.2, "lifetime_ps": 44, "percent_of_heat": 1.8}, {"branch": 2, "at": "q = (0, 1/9, 0)", "equivalent_wavevectors": 2, "frequency_cm-1": 13, "speed_km_per_s": 2.4, "lifetime_ps": 170, "percent_of_heat": 1.4}], "heat_capacity_weighted_anharmonic_linewidth_percent_of_frequency": 2.8, "that_linewidth_without_four_phonon_scattering_percent": 1.8, "cubic_forces_at_classical_thermal_displacements_percent_of_harmonic": 30, "four_phonon_percent_of_heat_carrying_phonons_scattering": 21, "tunnelling_percent_of_conductivity": 4}, "structure": {"cell": {"a": 12.335, "b": 7.063, "c": 6.575}, "sites": [["Mg", "8b", 0.1598, 0.1744, 0], ["Zn", "4a", 0, 0.3483, 0.4813], ["Se", "8b", 0.1596, 0.1752, 0.6086], ["S", "4a", 0, 0.3472, 0.1233]], "relaxed_in": "r²SCAN", "starting_structure": "a calculated one from the Alexandria database"}, "ground_state": {"method": "r²SCAN", "program": "dft", "energy_above_hull_meV_per_atom": 30, "magnetic_order": "none"}, "notes_on_the_results": {"notes": ["The conductivity would be 26% higher without four-phonon scattering, and 1% lower in the relaxation-time approximation.", "Our own correction for the longest sound waves, which phono3py's mesh samples poorly, gives 11% of the conductivity.", "Tunnelling isn't calculated again for the mean values without four-phonon scattering, with one isotope of each element and in grains, but is held at 0.20 W/(m K).", "By the fitted force constants, the lowest optical mode at Γ is 64 cm⁻¹, moving the atoms mostly along a, with 55% of its kinetic energy on Se, 26% on Zn and 14% on Mg; and the lowest mode of the waves that double the cell, at q = (0, 0, 1/2), is 49 cm⁻¹, moving the atoms mostly along a, with 55% of its kinetic energy on Se, 23% on Zn and 14% on Mg.", "A separate calculation of its harmonic spectrum, by frozen waves, found no imaginary mode at its own wavevectors."]}, "run_times": {"this_property": ["Drawing of randomly displaced supercells: 1 s on 4 vCPUs (AMD EPYC).", "r²SCAN single point, 110 runs: from 7 s (48 atoms, 6 k-points) to 39 s (60 atoms, 9 k-points) on 16 vCPUs, summing to 29 min.", "r²SCAN single point, 2 runs (60 atoms, 12 k-points): 3 s each on one H100 GPU.", "r²SCAN single point, 10 runs: from 15 s to 39 s (both of those: 36 atoms, 2×2×2 k-mesh) on 4 vCPUs, summing to 4.3 min.", "r²SCAN DFPT permittivity and Born charges with their ground state (12 atoms, 36 k-points, further k-points of its own for the field's response): 16 s on 16 vCPUs (AMD EPYC).", "phono3py and FourPhonon, phonon Boltzmann transport with three-phonon scattering and randomly sampled four-phonon processes, after a fit of force constants to given forces (12 atoms, 810 three-phonon q-points): 3.9 min on 16 vCPUs (AMD EPYC).", "Together these used 9.0 vCPU-hours and 7 s of an H100."]}}